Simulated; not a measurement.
{"formula": "Ba4GaSi3", "space_group": "Pmm2", "property": "orbital make-up of the electronic states", "method": {"name": "r²SCAN, with Löwdin's projections of the states", "program": "our DFT code", "known_error": "In our tests on 61 crystals, our DFT code and VASP agreed within 0.05 eV on a centre and 1 point on a share nine times in ten, but another choice of orbitals often changes a share by 10 to 60% of itself, and typically moves a centre by 0.1 eV, or by 0.3 for an early metal's d and 0.7 for a metal's p."}, "notes": ["Our DFT code projects the states on free atoms' orbitals, made orthogonal by Löwdin's method, and our own script averages over energy, so counts and shares are approximate.", "A shell's centre is the mean energy of the middle 80% of its filled states, over all its element's atoms, and its marks are the means around their 10% and 90% points. Its count includes its share of the bonds, so a formally empty shell has one too.", "Energies are from the Fermi level, and states are counted down to −17 eV. A shell may have gaps between its marks, so its centre is a mean and needn't be a level. Weight in a distant band can pull a mark far out, and the centre too.", "Densities of states are of both spins, and are converged to about 5%, except beside narrow peaks and in dips. Those at the Fermi level are averaged over about 0.1 eV, so beside a steep edge they take in its tail.", "The rest of the states lies in shells that aren't named, such as most elements' outer s, or in no orbital, as between the atoms. Most metals' empty p shells aren't projected on, so their neighbours' counts and shares take in part of that weight.", "The empty d shell of Ba is projected on for the shares, and not for the counts.", "The d shell of Ba is wide enough to take in part of the neighbours' states, so its weight at the Fermi level can be too high.", "These states are calculated without spin–orbit coupling, which would split Ba 5p."], "caution": "The crystal's structure or ground state is in some doubt; see the notes after the results.", "structure": {"cell": {"a": 4.218, "b": 5.03, "c": 12.323}, "sites": [["Ba", "1a", 0, 0, 0], ["Ba", "1b", 0, 0.5, 0.4888], ["Ba", "1c", 0.5, 0, 0.2715], ["Ba", "1d", 0.5, 0.5, 0.7741], ["Ga", "1a", 0, 0, 0.6896], ["Si", "1b", 0, 0.5, 0.1909], ["Si", "1c", 0.5, 0, 0.5721], ["Si", "1d", 0.5, 0.5, 0.0794]], "relaxed_in": "r²SCAN", "starting_structure": "a calculated one from the Alexandria database"}, "values": {"filled_shells": {"Ba 5p": {"electrons_per_atom": 6.0, "centre_eV": -14.0, "lower_mark_eV": -14.4, "upper_mark_eV": -13.7}, "Ga 4s": {"electrons_per_atom": 1.4, "centre_eV": -5.84, "lower_mark_eV": -8.3, "upper_mark_eV": -2.8}, "Ga 4p": {"electrons_per_atom": 2.8, "centre_eV": -1.82, "lower_mark_eV": -7.9, "upper_mark_eV": -0.3}, "Si 3p": {"electrons_per_atom": 3.6, "centre_eV": -2.03, "lower_mark_eV": -6.2, "upper_mark_eV": -0.6}}, "states_at_the_fermi_level_per_eV_per_atom": 0.36, "mean_states_per_eV_per_atom_in_ranges_from_the_fermi_level": {"−1.5 to 0 eV": 0.65, "−0.3 to 0 eV": 0.35, "0 to 0.3 eV": 0.38, "0 to 1.5 eV": 0.68}, "shares_at_the_fermi_level_percent": {"Ba 5d": 56, "Ga 4p": 23, "Si 3p": 12, "Ga 4s": 1, "the rest": 7}, "states_at_the_fermi_level_per_eV_per_atom_of_its_element": {"Ba 5d": 0.4, "Ga 4s": 0.017, "Ga 4p": 0.67, "Si 3p": 0.12}}, "ground_state": {"method": "r²SCAN", "program": "our DFT code", "energy_above_hull_meV_per_atom": 14, "magnetic_order": "ferromagnetic", "kind_of_order_is_decided_in_this_method": false}, "notes_on_the_results": {"notes": ["Within 1.5 eV of the Fermi level the density of states, per eV and atom and averaged over about 0.1 eV, is highest (0.98) at +1.05 eV. Within 1.5 eV of the Fermi level it is lowest (0.33) at −0.15 eV.", "The remaining notes are on the crystal's structure and ground state.", "The magnetic order is undecided, since the lowest states are too close to rank with confidence. DFT often gives a metal weak moments that the real one lacks, so this one's may not be real."]}, "run_times": {"this_property": ["Our DFT code, r²SCAN single point with density of states, 4 runs (8 atoms, 1,248-point k-mesh for the density of states, spin-polarised): from 81 s (189 k-points) to 2.4 min (715 k-points) on 16 vCPUs (AMD EPYC), summing to 7.4 min.", "Of these, the runs added for the analysis of the shells (methods run: r²SCAN) used 59 vCPU-minutes.", "Of these, the runs added for the analysis of the Fermi level (methods run: r²SCAN) used 59 vCPU-minutes.", "A calculation may also rest on runs that weren't added for it."]}}